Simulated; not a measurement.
{"material": "amorphous SiO₂/largely crystalline HfO₂ with an oxide layer of 75% Ce and 25% Eu", "family": "dipole layers between amorphous silica and largely crystalline hafnia", "design": {"dopant": "Eu", "codopant": "Ce", "share": 75}, "added_cations_1e14_per_cm2": {"Ce": 5.44, "Eu": 1.81}, "method": "Learned potentials made this structure. NEP89 quenched the two films, and PET-MAD relaxed them, and then, with every mass set to 25 u, melted the middle of the stack at 5000 K, held it at 3200 K for 4.5 ps, cooled it to 1400 K in 9 ps and then to 100 K, and relaxed it. r²SCAN in VASP at 420 eV (PAW, Γ point, dipole correction) then relaxed it for up to 12 steps, towards 0.12 eV/Å. Atoms tagged 0 stayed where the potentials put them, and those tagged 2 moved as one body. A threshold shift is the vacuum step of a blank, which is the same stack with a layer of HfO₂, less this stack's. The learned potential is poor for open 4f shells, so it melted Y in place of Eu, and only the DFT relaxation tells the two apart. There Eu is trivalent, with its 4f electrons held in the core, so their levels are left out of the gap. Our DFT code has no PAW file of Eu, Gd or Yb with 4f in the core, so VASP calculated these cells. The undoped ones are our DFT code's.", "check_against_measurements": "This method missed its check: for six elements, differences between mean shifts were 0.32 V off, where 0.25 was allowed and predicting no change gives 0.44. That supports a large change's direction, and not its size. The other quantities are unchecked. No measured shift was compared for Ce. No measured shift was compared for Eu.", "limits": "There is no silicon channel, gate metal or fixed charge, and the layer was put at the interface by hand. The potentials have no explicit long-range electrostatics. PET-MAD's energies favour large dipoles more than r²SCAN's do, so it probably exaggerates differences between layers. The slab's free faces can set its gap. The melt's height is fixed by an assumed volume for each oxide, which the added thickness mostly repeats.", "note": "This is one small glass. Its step scatters from glass to glass by 0.6 to 1.2 V, depending on the layer, so only the mean of many is a prediction. A state's shares are of its weight inside VASP's PAW spheres, and another division would give other shares.", "zero_of_the_shifts": "The blank only adds HfO₂ to HfO₂, which should shift nothing, yet its vacuum step lies 0.26 ± 0.05 V from that of the stack with no layer, for an unknown cause. So the zero of these shifts is unsure by about that much, and those from the blank were mostly more negative than the measured ones.", "threshold_shift_of_all_cells_V": {"mean": -0.483, "standard_error": 0.062, "cells": 123, "mean_from_the_stack_with_no_layer": -0.203}, "r2SCAN": {"vacuum_step_hafnia_less_silica_eV": -2.55, "slab_gap_eV": 1.336, "highest_filled_state_shares": {"O": 0.86, "Si": 0.0, "Hf": 0.0, "Ce": 0.11, "Eu": 0.03}, "lowest_empty_state_shares": {"O": 0.02, "Si": 0.0, "Hf": 0.0, "Ce": 0.98, "Eu": 0.0}, "threshold_shift_V": 1.05, "largest_force_left_eV_per_angstrom": 0.083, "dopants": {"Ce": {"effective_coordination_number": 4.75, "oxygen_bond_angstrom": 2.207, "share_of_its_oxygens_on_Si": 0.58, "share_of_its_oxygens_on_Hf": 0.38}, "Eu": {"effective_coordination_number": 5.74, "oxygen_bond_angstrom": 2.345, "share_of_its_oxygens_on_Si": 0.33, "share_of_its_oxygens_on_Hf": 0.67}}, "Si_O_Si_bridges": 38, "oxygens_on_one_Si": 20, "O_O_bonds": 0}, "structure_from_the_learned_potentials": {"cell_angstrom": [10.5, 10.5, 30.0], "elements": "O Si O O O O Si O O O Si O O O Si O O Si O Si O Si O O O Si O Si Si O Si Si O O O O Si O O O O O Si O O O O O Si Si Si Si O O O O O O O O Si O O Si Si Si O O Si O Si O O Hf O Hf Hf Hf Hf O Hf O Hf Hf O O Hf O Hf O Hf O Hf O O Hf O O O Hf O Hf O O O O O O O O O O Hf O O O O O O O O O O O Hf Hf Hf O Hf O O Hf O O O O Hf O Hf O Hf O O O O Ce O O O Ce O O O O O O Ce Eu Eu Ce O Ce O O O Ce O", "tags": "01010000100110100100010101110100001000111101111011010101101111101001001111221122122112121211222211111221222112212122211112221221111212111222212111111111111111111111111", "positions_angstrom": [[2.121, 7.28, 5.404], [5.802, 8.412, 10.08], [10.264, 1.556, 8.139], [6.03, 8.912, 14.132], [2.691, 8.242, 7.893], [8.355, 8.876, 6.958], [4.831, 10.38, 6.288], [0.05, 10.174, 6.178], [10.476, 2.637, 13.959], [6.27, 8.581, 8.526], [0.687, 0.964, 6.915], [4.185, 8.101, 10.253], [1.424, 2.53, 10.064], [10.127, 7.461, 5.775], [2.865, 7.564, 11.024], [0.096, 8.623, 8.191], [5.405, 4.219, 6.554], [6.188, 5.516, 10.141], [1.073, 3.748, 7.744], [0.381, 2.865, 8.898], [3.674, 9.359, 5.709], [8.47, 3.509, 10.604], [3.021, 3.514, 5.881], [7.875, 2.633, 13.894], [0.8, 4.905, 5.42], [5.442, 0.632, 17.429], [1.896, 2.803, 17.077], [0.115, 7.321, 17.35], [0.868, 6.426, 5.988], [5.35, 4.802, 11.329], [1.425, 3.586, 6.168], [3.498, 0.993, 8.51], [4.831, 1.484, 5.814], [4.603, 10.494, 7.88], [2.366, 8.48, 12.235], [6.742, 6.724, 6.797], [9.913, 8.779, 6.729], [4.023, 2.496, 8.112], [3.292, 0.784, 10.091], [2.453, 1.954, 12.386], [4.561, 9.667, 20.906], [7.497, 4.642, 9.996], [6.857, 8.356, 7.04], [4.886, 6.821, 12.979], [3.002, 6.001, 11.476], [4.575, 0.303, 18.76], [6.548, 7.034, 10.553], [1.055, 6.288, 7.606], [4.258, 5.447, 12.315], [6.667, 9.432, 15.56], [1.317, 7.613, 8.496], [9.167, 3.552, 13.531], [0.813, 2.128, 5.765], [9.118, 4.925, 14.377], [2.126, 0.716, 7.658], [6.89, 4.406, 16.2], [0.896, 0.154, 11.178], [6.137, 9.443, 6.044], [7.727, 2.106, 10.876], [1.499, 7.48, 10.079], [4.921, 7.743, 14.291], [9.626, 3.618, 9.495], [3.954, 4.364, 13.446], [5.452, 5.758, 7.167], [10.204, 6.067, 14.739], [3.242, 7.932, 6.376], [4.287, 6.706, 6.56], [6.266, 9.654, 10.975], [4.372, 2.923, 6.569], [5.309, 5.519, 8.774], [1.997, 1.313, 10.977], [9.196, 3.98, 11.985], [4.715, 2.113, 20.763], [9.628, 9.137, 20.055], [2.583, 3.451, 22.575], [4.334, 4.865, 23.061], [3.721, 3.439, 17.636], [9.428, 2.003, 20.739], [4.333, 10.113, 23.074], [6.088, 5.977, 22.78], [5.12, 7.468, 20.782], [9.582, 3.448, 22.579], [0.833, 4.863, 23.061], [2.325, 5.75, 19.659], [9.76, 0.642, 19.34], [2.583, 0.725, 22.778], [0.448, 1.712, 17.906], [4.332, 8.739, 24.546], [9.452, 5.468, 19.962], [7.83, 3.49, 24.534], [6.095, 0.621, 20.202], [6.853, 0.861, 18.249], [9.584, 2.197, 24.163], [2.583, 8.699, 22.591], [4.33, 3.493, 24.532], [0.834, 10.111, 23.074], [3.242, 5.501, 17.844], [7.741, 4.816, 20.969], [3.828, 4.079, 15.785], [2.811, 9.631, 19.519], [5.111, 2.044, 16.706], [7.835, 4.863, 23.064], [0.833, 6.297, 24.592], [1.002, 9.44, 20.648], [4.334, 1.054, 24.591], [6.081, 3.453, 22.577], [6.081, 8.701, 22.591], [0.814, 5.165, 20.915], [2.116, 1.055, 19.264], [0.834, 1.053, 24.593], [0.836, 3.492, 24.532], [9.818, 3.263, 19.276], [2.584, 7.444, 24.17], [3.246, 7.538, 19.988], [7.839, 6.297, 24.594], [9.583, 0.72, 22.783], [6.086, 0.726, 22.78], [5.225, 6.724, 15.553], [5.603, 3.881, 18.587], [5.432, 1.601, 13.292], [8.289, 5.187, 18.334], [9.585, 5.975, 22.776], [9.582, 8.697, 22.589], [4.334, 6.298, 24.59], [5.971, 3.87, 20.487], [7.832, 10.111, 23.076], [6.084, 2.201, 24.162], [0.77, 9.848, 14.264], [2.599, 2.236, 20.795], [6.094, 7.294, 19.224], [8.99, 7.29, 20.296], [2.584, 2.202, 24.16], [2.752, 3.745, 19.558], [2.582, 5.978, 22.776], [7.473, 8.27, 16.303], [0.778, 1.918, 21.396], [2.201, 9.701, 15.748], [7.834, 1.052, 24.596], [9.585, 7.444, 24.17], [0.834, 8.739, 24.546], [6.085, 7.446, 24.172], [1.351, 7.682, 16.351], [7.829, 8.737, 24.548], [7.342, 2.294, 20.34], [7.479, 0.277, 15.282], [0.272, 8.986, 12.37], [0.608, 0.221, 16.636], [0.606, 6.242, 18.548], [1.169, 5.289, 14.881], [6.924, 0.708, 12.342], [9.393, 2.176, 16.703], [9.971, 8.55, 18.147], [10.255, 7.236, 13.639], [7.823, 10.137, 20.911], [4.504, 5.37, 20.931], [3.446, 8.272, 14.76], [9.565, 0.719, 14.919], [5.727, 3.258, 14.658], [7.744, 3.064, 17.754], [2.935, 6.149, 15.772], [2.911, 0.976, 15.127], [2.27, 2.728, 14.3], [2.736, 9.289, 17.665], [9.0, 10.341, 12.982], [5.357, 9.873, 16.44], [6.957, 6.342, 17.114], [9.646, 6.538, 16.262]]}, "structure_after_r2SCAN": {"cell_angstrom": [10.5, 10.5, 30.0], "elements": "O Si O O O O Si O O O Si O O O Si O O Si O Si O Si O O O Si O Si Si O Si Si O O O O Si O O O O O Si O O O O O Si Si Si Si O O O O O O O O Si O O Si Si Si O O Si O Si O O Hf O Hf Hf Hf Hf O Hf O Hf Hf O O Hf O Hf O Hf O Hf O O Hf O O O Hf O Hf O O O O O O O O O O Hf O O O O O O O O O O O Hf Hf Hf O Hf O O Hf O O O O Hf O Hf O Hf O O O O Ce O O O Ce O O O O O O Ce Eu Eu Ce O Ce O O O Ce O", "tags": "01010000100110100100010101110100001000111101111011010101101111101001001111221122122112121211222211111221222112212122211112221221111212111222212111111111111111111111111", "positions_angstrom": [[2.121, 7.28, 5.404], [5.809, 8.448, 10.079], [10.264, 1.556, 8.139], [6.127, 8.966, 14.218], [2.691, 8.242, 7.893], [8.355, 8.876, 6.958], [4.831, 10.38, 6.288], [0.05, 10.174, 6.178], [10.586, 2.737, 13.956], [6.27, 8.581, 8.526], [0.687, 0.964, 6.915], [4.194, 8.166, 10.275], [1.44, 2.521, 10.056], [10.127, 7.461, 5.775], [2.879, 7.593, 11.022], [0.096, 8.623, 8.191], [5.405, 4.219, 6.554], [6.202, 5.546, 10.135], [1.073, 3.748, 7.744], [0.381, 2.865, 8.898], [3.674, 9.359, 5.709], [8.501, 3.591, 10.652], [3.021, 3.514, 5.881], [7.995, 2.68, 13.977], [0.8, 4.905, 5.42], [5.55, 0.727, 17.54], [2.042, 2.895, 17.227], [0.236, 7.415, 17.462], [0.868, 6.426, 5.988], [5.421, 4.857, 11.386], [1.425, 3.586, 6.168], [3.498, 0.993, 8.51], [4.831, 1.484, 5.814], [4.603, 10.494, 7.88], [2.375, 8.448, 12.279], [6.742, 6.724, 6.797], [9.913, 8.779, 6.729], [4.023, 2.496, 8.112], [3.306, 0.778, 10.095], [2.509, 1.978, 12.387], [4.678, 9.814, 21.027], [7.531, 4.696, 9.99], [6.857, 8.356, 7.04], [4.893, 6.864, 13.072], [3.074, 6.028, 11.461], [4.695, 0.389, 18.876], [6.546, 7.066, 10.562], [1.055, 6.288, 7.606], [4.306, 5.499, 12.347], [6.761, 9.521, 15.642], [1.317, 7.613, 8.496], [9.247, 3.635, 13.581], [0.813, 2.128, 5.765], [9.204, 4.976, 14.486], [2.126, 0.716, 7.658], [7.004, 4.52, 16.321], [0.932, 0.176, 11.229], [6.137, 9.443, 6.044], [7.771, 2.192, 10.971], [1.52, 7.495, 10.083], [4.995, 7.814, 14.364], [9.667, 3.63, 9.559], [3.972, 4.407, 13.473], [5.452, 5.758, 7.167], [10.276, 6.127, 14.867], [3.242, 7.932, 6.376], [4.287, 6.706, 6.56], [6.302, 9.679, 10.987], [4.372, 2.923, 6.569], [5.309, 5.519, 8.774], [2.029, 1.326, 10.978], [9.181, 4.117, 12.046], [4.85, 2.239, 20.859], [9.757, 9.268, 20.145], [2.719, 3.607, 22.664], [4.469, 5.022, 23.15], [3.84, 3.568, 17.73], [9.573, 2.147, 20.837], [4.469, 10.269, 23.164], [6.223, 6.134, 22.87], [5.228, 7.617, 20.912], [9.718, 3.604, 22.668], [0.969, 5.019, 23.15], [2.471, 5.875, 19.754], [9.893, 0.781, 19.446], [2.719, 0.882, 22.868], [0.592, 1.788, 17.989], [4.468, 8.895, 24.635], [9.59, 5.608, 20.078], [7.965, 3.646, 24.623], [6.221, 0.748, 20.31], [6.962, 0.962, 18.357], [9.72, 2.353, 24.252], [2.718, 8.856, 22.68], [4.466, 3.65, 24.621], [0.97, 10.267, 23.164], [3.369, 5.628, 17.93], [7.872, 4.953, 21.074], [3.904, 4.169, 15.858], [2.939, 9.744, 19.606], [5.196, 2.142, 16.825], [7.971, 5.019, 23.153], [0.969, 6.454, 24.681], [1.118, 9.56, 20.728], [4.47, 1.21, 24.68], [6.216, 3.609, 22.666], [6.217, 8.857, 22.68], [0.958, 5.325, 21.022], [2.258, 1.176, 19.398], [0.97, 1.209, 24.682], [0.972, 3.648, 24.621], [9.95, 3.407, 19.395], [2.719, 7.6, 24.259], [3.376, 7.669, 20.082], [7.975, 6.453, 24.684], [9.719, 0.876, 22.872], [6.221, 0.882, 22.87], [5.315, 6.794, 15.624], [5.701, 4.018, 18.702], [5.512, 1.625, 13.402], [8.402, 5.355, 18.469], [9.72, 6.132, 22.866], [9.717, 8.853, 22.679], [4.469, 6.455, 24.679], [6.102, 3.987, 20.59], [7.968, 10.267, 23.166], [6.22, 2.357, 24.251], [0.863, 9.94, 14.354], [2.731, 2.374, 20.893], [6.2, 7.462, 19.367], [9.129, 7.425, 20.395], [2.72, 2.358, 24.249], [2.89, 3.88, 19.666], [2.718, 6.134, 22.865], [7.567, 8.349, 16.378], [0.912, 2.055, 21.511], [2.283, 9.792, 15.829], [7.97, 1.208, 24.685], [9.721, 7.6, 24.259], [0.969, 8.895, 24.635], [6.221, 7.602, 24.261], [1.473, 7.77, 16.454], [7.964, 8.894, 24.637], [7.468, 2.426, 20.426], [7.578, 0.366, 15.382], [0.305, 9.024, 12.456], [0.737, 0.323, 16.719], [0.742, 6.35, 18.655], [1.248, 5.357, 14.995], [6.984, 0.724, 12.359], [9.585, 2.292, 16.769], [10.094, 8.659, 18.246], [10.305, 7.303, 13.787], [7.957, 10.293, 21.022], [4.64, 5.502, 21.038], [3.539, 8.375, 14.854], [9.668, 0.819, 14.981], [5.845, 3.323, 14.724], [7.917, 3.164, 17.875], [3.022, 6.224, 15.841], [3.009, 1.054, 15.202], [2.381, 2.785, 14.288], [2.828, 9.427, 17.758], [9.054, 10.382, 13.084], [5.471, 9.961, 16.55], [7.035, 6.448, 17.232], [9.761, 6.609, 16.394]]}, "run_times": ["melt and quench of 2 cells with the learned potential PET-MAD, 64 runs (167 atoms): 2,068 to 5,262 s each on 4 vCPUs (AMD EPYC, Intel Xeon).", "r²SCAN relaxation in VASP, 128 runs (167 atoms): 1,281 to 13,931 s each on 16 vCPUs (AMD EPYC, Intel Xeon).", "HSE06 single point in VASP, 4 runs (167 atoms): 1,666 to 3,541 s each on 16 vCPUs (AMD EPYC, Intel Xeon)."]}